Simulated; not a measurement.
{"formula": "OsBr2Cl6", "space_group": "P2_1/c", "property": "one free layer's structure and bands, and the energy to peel it off the crystal", "method": {"name": "r²SCAN+rVV10, with HSE06 for the gap that is marked so", "program": "dft", "known_error": "Layers with moments or a Hubbard U are all but untested against measurement, and in our tests of r²SCAN+rVV10 on others its exfoliation energies lay within the wide scatter of measurements for three crystals and 35% under the one measurement for a fourth, the gaps of 11 monolayers were on average a fifth narrower than tunnelling spectra give on a substrate (which itself narrows them), and the ionisation energies of three dichalcogenides were within 0.15 eV of the usual values on a substrate, so that with the narrow gaps their affinities came out 0.4 to 0.6 eV too large, while wide-gap BN's ionisation energy was 1.5 eV too small. Those tests were all without HSE06."}, "notes": ["The layer's other figures leave out spin–orbit coupling.", "The free layer keeps the order of spins that it has within the crystal, though the crystal as a whole is antiferromagnetic, and no other was tried.", "The shortest contact between the crystal's layers is Cl–Cl.", "The layer was relaxed with about 14 Å of vacuum between its images, keeping its symmetry, and wasn't tested for distortions or unstable vibrations. Its cell is converged to about 0.3% by its stress, with any steps made between relaxations in fixed cells.", "The space group and the ground state are the bulk crystal's, as are the sizes of the errors in the later notes, though their warnings about the method hold for the layer too.", "The remaining notes are on the crystal's structure and ground state.", "Without a U, the gap in r²SCAN+rVV10 of a compound with moments on an open d shell can be several times too narrow.", "With spin–orbit coupling a gap in r²SCAN+rVV10 is usually too narrow, so it needn't be nearer the real one than the gap without.", "The magnetic orders were compared without spin–orbit coupling, which is strong on Os, and can change which is lowest.", "r²SCAN+rVV10 can choose the wrong magnetic order, or give one to a crystal that really has none."], "caution": "Some of these results are doubtful; see the notes after them.", "values": {"exfoliation_energy_meV_per_Å2": 10.2, "exfoliation_energy_meV_per_atom": 48, "exfoliation_energy_from_a_better_stacking_meV_per_Å2": 12.3, "layer_band_gap_eV": 0.71, "layer_gap_is_direct": true, "layer_valence_top_at": "Γ", "layer_conduction_bottom_at": "Γ", "layer_band_gap_hse06_eV": 1.58, "layer_band_gap_with_spin_orbit_eV": 0.65, "layer_ionisation_energy_eV": 6.72, "layer_electron_affinity_eV": 6.01, "layer_magnetic_order": "ferromagnetic", "layer_net_moment_μB_per_formula_unit": 2.0, "layer_thickness_between_outermost_nuclei_Å": 3.51, "layer_strain_when_freed_percent": {"least": 0.6, "greatest": 0.9}, "layer_spacing_in_the_crystal_Å": 5.82, "shortest_contact_between_layers_Å": 3.57}, "structure": {"free_layer": {"layer_group_in_its_standard_setting": "p2_1/b11", "cell": {"a": 8.527, "b": 10.179, "gamma": 90.0}, "columns": ["element", "x", "y", "height_Å", "moment_within_its_sphere_μB"], "atoms": [["Os", 0.0, 0.0, 0.0, 1.07], ["Os", 0.5, 0.5, 0.0, 1.07], ["Br", 0.5841, 0.86, -1.1, 0.0], ["Br", 0.9159, 0.36, -1.1, 0.0], ["Br", 0.0841, 0.64, 1.1, 0.0], ["Br", 0.4159, 0.14, 1.1, 0.0], ["Cl", 0.0518, 0.865, -1.753, 0.17], ["Cl", 0.4482, 0.365, -1.753, 0.17], ["Cl", 0.1026, 0.1776, -1.215, 0.02], ["Cl", 0.3974, 0.6776, -1.215, 0.02], ["Cl", 0.7452, 0.5482, -0.943, 0.02], ["Cl", 0.7548, 0.0482, -0.943, 0.02], ["Cl", 0.2452, 0.9518, 0.943, 0.02], ["Cl", 0.2548, 0.4518, 0.943, 0.02], ["Cl", 0.6026, 0.3224, 1.215, 0.02], ["Cl", 0.8974, 0.8224, 1.215, 0.02], ["Cl", 0.5518, 0.635, 1.753, 0.17], ["Cl", 0.9482, 0.135, 1.753, 0.17]], "relaxed_in": "r²SCAN+rVV10"}, "bulk_crystal": {"cell": {"a": 8.017, "b": 8.474, "c": 10.085, "beta": 133.41}, "sites": [["Os", "2a", 0, 0, 0], ["Br", "4e", 0.187, 0.0807, 0.4652], ["Cl", "4e", 0.2037, 0.6073, 0.7904], ["Cl", "4e", 0.166, 0.2444, 0.142], ["Cl", "4e", 0.3019, 0.5513, 0.5284]], "relaxed_in": "r²SCAN+rVV10", "starting_structure": "a calculated one from the Alexandria database"}}, "ground_state": {"method": "r²SCAN+rVV10", "program": "dft", "energy_above_hull_meV_per_atom": 52, "magnetic_order": "antiferromagnetic"}, "notes_on_the_results": {"notes": ["By an estimate from runs of rigid layers, the crystal would gain 2.1 meV/Å² by sliding its layers to another stacking.", "Where the edges lie is less sure than the gap, since other valleys may come close.", "In HSE06, by the DFT code, at the same positions and without spin–orbit coupling, the layer's gap is 1.58 eV. The crystal's gap in HSE06 is 1.55 eV.", "In the DFT code's r²SCAN+rVV10, the layer's gap is 0.65 eV with spin–orbit coupling and 0.71 eV without. The run with the coupling was started with the spins along the layer's normal.", "The remaining notes are on the crystal's structure and ground state.", "The crystal's relaxation moved far from the starting structure.", "Started from a learned potential's guess instead, DFT relaxes the crystal into another form, with space group P2_1/c and 26.76 Å³ per atom, which is 11 meV per atom lower, and which the energy above the hull doesn't count.", "The ground state's band edges weren't searched for again with spin–orbit coupling, so its gap with that may be too wide."]}, "run_times": {"this_property": ["r²SCAN+rVV10 single point, 14 runs (spin-polarised): from 19 s (18 atoms, 12 k-points, cell with vacuum) to 1.9 min (36 atoms, 48 k-points) on 16 vCPUs (Intel Xeon), summing to 17 min.", "r²SCAN+rVV10 relaxation in a fixed cell, 4 runs (18 atoms, 12 k-points, spin-polarised, cell with vacuum): from 30 s to 35 s (both of those: 5 steps) on 16 vCPUs, summing to 2.1 min.", "r²SCAN+rVV10 single point with band energies, 5 runs (18 atoms, spin-polarised, cell with vacuum): from 24 s (12 k-points, bands at 10 k-points) to 58 s (12 k-points, bands at 45 k-points) on 16 vCPUs, summing to 3.3 min.", "HSE06 single point with band energies, 2 runs (spin-polarised): 52 s (18 atoms, 4 k-points, bands at 1 k-point, cell with vacuum) and 76 s (36 atoms, 8 k-points, bands at 2 k-points) on 32 vCPUs (Intel Xeon).", "r²SCAN+rVV10+SOC single point with band energies (18 atoms, 8 k-points, bands at 13 k-points, cell with vacuum): 85 s on 16 vCPUs (Intel Xeon).", "Together these used 7.6 vCPU-hours."]}}